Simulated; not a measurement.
{"series": "Guests put into the same voids of amorphous Mo₂C, in which only the guest changes", "guest": "Be", "host": "amorphous Mo₂C", "what": "One extra Be atom, put in turn into each cell's roomiest void and the roomiest that lies 4.5 Å or more from that, and the lowest way that was found out of the place in which it comes to rest. That can be the site of a host atom, which it has pushed away. These are single hops, often uphill or with neighbours moving too, and not a path across the film.", "method": "Plane-wave PAW DFT in our DFT code, in neutral cells at the host's own lattice, with a Gaussian smearing of 0.1 eV and no vibrational terms. r²SCAN relaxed the atoms to about 0.025 eV/Å, and ran climbing-image elastic bands to 0.06, at the one k-point (¼, ¼, ¼) and without the program's default test that a top has only one unstable direction. Its energies are single points with a search for lower electronic states, on a shifted 2×2×2 mesh, with a smooth cutoff centred on 510 eV, and are extrapolated to no smearing. PBEsol and RPBE have the same structures, scaled to the host's volume in that functional, with no relaxation or search of their own, so a very low barrier can come out negative. They start from r²SCAN's state, or for a foreign guest from V to Ni afresh, with a moment on it.", "search": "The learned potential PET-MAD-S 1.6 let the guest fall, up to six times, to any lower state that it found within 2 Å or behind a barrier under 0.3 eV. It then pulled it in up to 16 directions until it rested in a well 2 Å or more away, and relaxed up to six of those paths. r²SCAN ran up to four of the lowest. From r²SCAN's start, another learned potential then made bands to up to 32 points around the guest, and r²SCAN ran up to three of the lowest. Where r²SCAN met a lower start, both searches proposed again from there, for up to six rounds in all. r²SCAN's lowest band from the last start that moves the guest 1.8 Å or more is given, with any that ends in a well preferred.", "definitions": "The solution energy is the cell's with the guest, less the host's and that of an atom of the guest's element. Where the host relaxed to a lower state once the guest was taken out, that state is the reference (host_settled_by_eV). The barrier is the path's top over its start, and the top over the element is the sum of those two. Any settling of the glass along the path counts in its top and end. An element's reference is its crystal, relaxed in each functional: hexagonal close-packed Be. A rate is (kT/h) exp(−barrier/kT), with that prefactor assumed, for a guest that is already at the start. It ignores the hop back, and so is no rate of diffusion. Neighbours lie within 0.45 Å of the sum of the two covalent radii. Charges and volumes are Bader's, and are null where the program warned of unstable basins at or beside the guest, and for Be, whose charges proved erratic. Moments are Hirshfeld's, and in a host that is otherwise no magnet a small one on the cell alone may be an artefact. atoms_near lists those within 3.6 Å of the guest, by their x, y and z from it in Å. band is at the one k-point, and gives each image's distance of the guest from its start in Å, and its energy in eV. Of the other bands, an unfinished one was usually stopped as too high, so its top is no saddle, and one to no well ends under 0.05 eV below its top. band's_warnings are the program's own codes. estimated_change_at_a_relaxed_volume_eV comes from the pressures and the bulk modulus, and isn't included in any value.", "lab_check": "This missed its check. It rests on three loose measurements of Cu's activation energy, with a mark of 25% on average. The last probably includes the energy of solution, and our mean top over the element is 58% under it. We found no value that we could use for amorphous Ta–N, Ta–Si–N, Ti–Si–N, W–N or a carbide. In 32 scored cases in metallic glasses the same barrier was on average 53% off, and too low in all. So these single hops' barriers and rates shouldn't be taken for those of long-range diffusion. No solution energy was checked.", "known_errors": "Sites differ, so in nitrides and carbides a case's mean solution energy has a standard error of about 0.24 eV (34% of its typical size), and its mean barrier one of 0.23 eV (18%). In other hosts those are 0.16 eV (26%) and 0.18 eV (16%). A missed path leaves a barrier too high, and a missed site leaves a solution energy too high and usually its barrier too low. A settling of the glass that no run exposed counts as binding, and leaves a solution energy too low. The later rounds of the search lowered the first round's top by over 0.1 eV in 161 of 791 voids. In 5% of hops the motion across the top is chiefly the host's, so the barrier of the guest's own step may differ. In 15 cases, a search twice as hard from another seed moved 90 solution energies by a mean of 0.24 eV (31% of their mean size): 22 down and 14 up by over 0.1 eV, and at worst by 2.0. It moved 88 barriers by a mean of 0.29 eV (22% of their mean size): 22 down and 24 up by over 0.1 eV, and at worst by 2.5. It moved those 15 cases' mean barriers by a mean of 0.16 eV (12% of their mean size). Going from the one k-point to the mesh moved 1309 barriers of voids and vacancies by a mean of 0.05 eV (5% of their mean size), and a 3×3×3 mesh then moved 16 voids' barriers by a mean of 0.02 eV (1% of their mean size). VASP's r²SCAN, on the same structures, differed from 23 barriers by a mean of 0.005 eV (0.5% of their mean size). The test of a top's order left 13 voids' barriers unchanged, 12 of them in metallic glasses. Three more, in trial cells of nitrides, gave no comparison, as the repeat found a lower start. No larger cell was tried.", "the_host": {"cells": "3 periodic cells with no surface, chosen from four or five for a low energy and no strong Bragg peak, though so small a cell can be partly ordered or demixed. Learned potentials quenched them from the melt (NEP89, under 1 GPa, at about 40 and 200 K/ps). The learned PET-MAD-S 1.6 annealed each briefly and kept whichever of 470 or more local disturbances, swaps of unlike atoms among them, lowered it, and r²SCAN relaxed it to about zero stress. Such a glass can still settle further, and a deposited film can be more porous, less pure or crystalline.", "atoms_in_a_cell": {"C": 36, "Mo": 72}, "in_r²SCAN_without_spin": {"density_g_cm3": 9.02, "one_cell's_rough_bulk_modulus_GPa": 280, "states_at_the_Fermi_level_per_eV_and_atom": 0.53, "mean_Bader_charges_e": {"C": -1.48, "Mo": 0.74}}}, "over_the_voids": {"solution_energy_eV": {"count": 6, "mean": {"r²SCAN": -0.17, "PBEsol": -0.29, "RPBE": -0.18}, "r²SCAN's_range": [-0.49, 0.4], "r²SCAN's_standard_error": 0.16, "methods'_agreement_beyond_0.05_eV": {"on_each_member's_sign": {"agree": 5, "disagree": 0, "too_close_to_tell": 1}, "on_each_pair's_order": {"agree": 11, "disagree": 0, "too_close_to_tell": 4}}}, "barrier_eV": {"count": 6, "mean": {"r²SCAN": 1.39, "PBEsol": 1.47, "RPBE": 1.32}, "r²SCAN's_range": [0.99, 1.78], "r²SCAN's_standard_error": 0.1, "methods'_agreement_beyond_0.05_eV": {"on_each_member's_sign": {"agree": 6, "disagree": 0}, "on_each_pair's_order": {"agree": 11, "disagree": 1, "too_close_to_tell": 3}}}, "top_over_the_element_eV": {"count": 6, "mean": {"r²SCAN": 1.23, "PBEsol": 1.18, "RPBE": 1.15}, "r²SCAN's_range": [0.86, 1.66], "r²SCAN's_standard_error": 0.12, "methods'_agreement_beyond_0.05_eV": {"on_each_member's_sign": {"agree": 6, "disagree": 0}, "on_each_pair's_order": {"agree": 15, "disagree": 0}}}}, "voids": [{"cell": 1, "solution_energy_eV": {"r²SCAN": -0.45, "PBEsol": -0.55, "RPBE": -0.45}, "barrier_eV": {"r²SCAN": 1.44, "PBEsol": 1.47, "RPBE": 1.39}, "top_over_the_element_eV": {"r²SCAN": 0.99, "PBEsol": 0.92, "RPBE": 0.94}, "end_over_start_eV": {"r²SCAN": 1.14, "PBEsol": 1.16, "RPBE": 1.07}, "log10_of_the_hop's_rate_per_s": {"100 °C": {"r²SCAN": -6.5, "PBEsol": -7.0, "RPBE": -5.9, "spread": 1.1}, "400 °C": {"r²SCAN": 2.4, "PBEsol": 2.1, "RPBE": 2.7, "spread": 0.6}}, "in_r²SCAN": {"start's_distance_from_the_void_Å": 0.6, "at_the_start": {"neighbours": {"C": {"count": 2, "shortest_Å": 1.81, "mean_Å": 1.87}, "Mo": {"count": 7, "shortest_Å": 2.28, "mean_Å": 2.47}}, "charge_e": null, "moment_μB": 0.0, "atoms_near": "C -0.76 1.39 0.87; C -1.09 -1.55 -0.35; Mo -0.04 -0.83 -2.12; Mo 0.60 0.04 2.20; Mo -1.49 1.46 -1.15; Mo 0.57 -2.35 0.63; Mo 2.42 -0.49 -0.57; Mo -2.19 -0.16 1.38; Mo 1.22 2.29 0.76; C -0.51 1.08 -2.88; Mo 1.58 1.73 -2.26; C 2.88 1.54 -0.61; Mo -2.85 -1.16 -1.44; C 2.46 1.30 2.22"}, "host_atoms_displaced_over_1_Å_at_the_start": {}, "rise_in_the_cell's_pressure_on_insertion_GPa": 1.03, "estimated_change_at_a_relaxed_volume_eV": {"solution_energy": -0.02, "barrier": -0.03}, "at_the_top": {"neighbours": {"C": {"count": 1, "shortest_Å": 1.81, "mean_Å": 1.81}, "Mo": {"count": 4, "shortest_Å": 2.25, "mean_Å": 2.37}}, "charge_e": null, "moment_μB": 0.0, "atoms_near": "C -0.79 -0.38 -1.58; Mo 0.70 1.82 1.13; Mo 1.06 -1.60 -1.19; C -0.16 -2.19 0.73; Mo -1.96 -1.37 -0.13; Mo -2.08 1.44 0.43; C -2.23 -0.01 1.92; Mo -0.78 -1.29 2.54; Mo 2.45 1.05 -1.58; C -0.67 3.04 -0.11; Mo 0.19 0.64 -3.09; Mo 2.94 0.59 1.44; Mo 1.79 -2.35 1.55"}, "moving_most_across_the_top": "the guest", "at_the_end": {"neighbours": {"C": {"count": 1, "shortest_Å": 1.82, "mean_Å": 1.82}, "Mo": {"count": 7, "shortest_Å": 2.31, "mean_Å": 2.5}}, "charge_e": null, "moment_μB": 0.0}, "jump_Å": 3.0, "neighbours_left_behind": 7, "other_atoms_that_moved_over_1_Å": ["Mo 1.1"], "band": [[0.0, 0.0], [0.0, 0.7], [0.2, 0.67], [0.8, 0.64], [1.9], [2.5, 1.52], [3.0, 1.33]], "other_bands'_tops_eV": ["1.71", "2.41", "2.15 (unfinished)", "2.63 (unfinished)", "3.07 (unfinished)"], "moved_with_spin": false, "rise_in_the_cell's_pressure_from_start_to_top_GPa": 0.71}}, {"cell": 1, "solution_energy_eV": {"r²SCAN": -0.47, "PBEsol": -0.38, "RPBE": -0.44}, "barrier_eV": {"r²SCAN": 1.78, "RPBE": 1.67}, "top_over_the_element_eV": {"r²SCAN": 1.31, "PBEsol": 1.29, "RPBE": 1.22}, "end_over_start_eV": {"r²SCAN": 0.89, "PBEsol": 0.9, "RPBE": 0.85}, "log10_of_the_hop's_rate_per_s": {"100 °C": {"r²SCAN": -11.1, "PBEsol": -9.8, "RPBE": -9.6, "spread": 1.5}, "400 °C": {"r²SCAN": -0.2, "PBEsol": 0.6, "RPBE": 0.7, "spread": 0.9}}, "in_r²SCAN": {"start's_distance_from_the_void_Å": 0.6, "at_the_start": {"neighbours": {"C": {"count": 1, "shortest_Å": 1.76, "mean_Å": 1.76}, "Mo": {"count": 9, "shortest_Å": 2.35, "mean_Å": 2.59}}, "charge_e": null, "moment_μB": 0.0, "atoms_near": "C -0.38 1.69 -0.31; Mo 0.97 -0.42 2.10; Mo -2.24 0.58 -0.50; Mo 2.14 -0.68 -1.05; Mo 1.69 1.82 0.37; Mo 0.18 1.26 -2.21; Mo -0.99 -2.40 0.18; Mo -1.80 -0.52 2.08; Mo -0.84 2.13 1.64; Mo -0.29 -1.81 -2.16; C 1.19 -2.57 -0.82; C -0.24 -2.14 2.22; C -2.83 -1.54 0.33; C 2.52 1.03 2.16; C 1.86 0.47 -3.00; Mo 1.79 -2.82 1.25"}, "host_atoms_displaced_over_1_Å_at_the_start": {}, "rise_in_the_cell's_pressure_on_insertion_GPa": 1.91, "estimated_change_at_a_relaxed_volume_eV": {"solution_energy": -0.05, "barrier": 0.0}, "at_the_top": {"neighbours": {"C": {"count": 1, "shortest_Å": 2.02, "mean_Å": 2.02}, "Mo": {"count": 7, "shortest_Å": 2.19, "mean_Å": 2.51}}, "charge_e": null, "moment_μB": 0.0, "atoms_near": "C -0.25 -1.81 -0.86; Mo 2.00 0.73 -0.52; Mo -1.49 -1.38 0.87; Mo -1.09 -0.32 -1.98; Mo 0.32 0.95 2.22; C -0.43 2.51 0.61; Mo 1.34 -1.52 1.88; Mo -2.30 1.66 0.21; Mo -0.12 2.45 -1.48; C -0.69 -0.93 2.80; Mo 1.57 -1.88 -2.03; C 1.57 1.75 -2.36; C -3.19 -0.32 0.98; Mo 0.35 -3.56 0.00"}, "moving_most_across_the_top": "the guest", "at_the_end": {"neighbours": {"C": {"count": 1, "shortest_Å": 1.82, "mean_Å": 1.82}, "Mo": {"count": 7, "shortest_Å": 2.26, "mean_Å": 2.42}}, "charge_e": null, "moment_μB": 0.0}, "jump_Å": 2.74, "neighbours_left_behind": 7, "other_atoms_that_moved_over_1_Å": ["C 1.8"], "band": [[0.0, 0.0], [0.0, -0.04], [0.1, 0.44], [0.5, 1.01], [1.4, 1.72], [2.2, 1.24], [2.7, 0.86]], "band's_warnings": ["neb_end_point"], "other_bands'_tops_eV": ["2.93", "3.07", "2.16 (to no well)", "3.08 (unfinished)"], "proposed_paths_that_gave_no_band": 1, "moved_with_spin": false, "rise_in_the_cell's_pressure_from_start_to_top_GPa": 0.03}}, {"cell": 2, "solution_energy_eV": {"r²SCAN": -0.2, "PBEsol": -0.4, "RPBE": -0.22}, "barrier_eV": {"r²SCAN": 1.34, "PBEsol": 1.39, "RPBE": 1.23}, "top_over_the_element_eV": {"r²SCAN": 1.14, "PBEsol": 0.99, "RPBE": 1.01}, "end_over_start_eV": {"r²SCAN": 0.91, "PBEsol": 1.05, "RPBE": 0.93}, "log10_of_the_hop's_rate_per_s": {"100 °C": {"r²SCAN": -5.1, "PBEsol": -5.9, "RPBE": -3.7, "spread": 2.2}, "400 °C": {"r²SCAN": 3.2, "PBEsol": 2.7, "RPBE": 3.9, "spread": 1.2}}, "in_r²SCAN": {"start's_distance_from_the_void_Å": 0.4, "at_the_start": {"neighbours": {"C": {"count": 2, "shortest_Å": 1.83, "mean_Å": 1.88}, "Mo": {"count": 8, "shortest_Å": 2.34, "mean_Å": 2.45}}, "charge_e": null, "moment_μB": 0.0, "atoms_near": "C 1.02 0.89 -1.23; C -0.96 -0.84 1.44; Mo 1.63 -1.16 -1.22; Mo 1.02 -1.38 1.61; Mo -0.29 1.12 2.07; Mo -0.74 -0.19 -2.25; Mo -0.62 2.22 -0.85; Mo -2.45 0.14 0.32; Mo -0.88 -2.39 -0.31; Mo 2.40 1.03 0.42; C 1.71 0.52 2.33; C -2.44 -1.02 -1.47; C -1.69 2.36 0.91; C -1.91 1.63 -2.51"}, "host_atoms_displaced_over_1_Å_at_the_start": {}, "rise_in_the_cell's_pressure_on_insertion_GPa": 0.79, "estimated_change_at_a_relaxed_volume_eV": {"solution_energy": -0.01, "barrier": -0.03}, "at_the_top": {"neighbours": {"C": {"count": 2, "shortest_Å": 1.8, "mean_Å": 1.82}, "Mo": {"count": 6, "shortest_Å": 2.23, "mean_Å": 2.44}}, "charge_e": null, "moment_μB": 0.0, "atoms_near": "C -0.78 0.70 1.47; C 1.53 0.65 -0.76; Mo 0.20 2.22 0.17; Mo -0.10 -2.15 0.66; Mo 0.56 -0.57 -2.25; Mo 0.97 0.24 2.28; Mo -2.36 -0.99 -0.49; Mo 2.36 -1.29 0.03; C -0.73 -2.18 -1.58; Mo -2.47 1.50 0.85; Mo -2.01 1.39 -2.05; C -1.63 2.85 -0.59; Mo 3.09 1.46 0.45; C 2.29 -1.80 -2.07; Mo 1.84 2.25 -2.12"}, "moving_most_across_the_top": "C, 1.8 Å from the guest", "at_the_end": {"neighbours": {"C": {"count": 3, "shortest_Å": 1.71, "mean_Å": 1.87}, "Mo": {"count": 6, "shortest_Å": 2.24, "mean_Å": 2.47}}, "charge_e": null, "moment_μB": 0.0}, "jump_Å": 2.98, "neighbours_left_behind": 6, "other_atoms_that_moved_over_1_Å": [], "band": [[0.0, 0.0], [0.2, 0.57], [0.2, 0.53], [0.2, 0.54], [0.9, 0.83], [1.8, 1.22], [2.2, 1.25], [2.5, 1.39], [2.7, 1.04], [2.6, 0.8], [3.0, 0.98]], "band's_warnings": ["neb_end_point"], "other_bands'_tops_eV": ["1.59", "1.55 (unfinished)", "2.19 (unfinished)"], "moved_with_spin": false, "rise_in_the_cell's_pressure_from_start_to_top_GPa": 0.78}}, {"cell": 2, "solution_energy_eV": {"r²SCAN": 0.2, "PBEsol": 0.05, "RPBE": 0.18}, "barrier_eV": {"r²SCAN": 1.46, "PBEsol": 1.55, "RPBE": 1.32}, "top_over_the_element_eV": {"r²SCAN": 1.66, "PBEsol": 1.6, "RPBE": 1.5}, "end_over_start_eV": {"r²SCAN": 1.22, "PBEsol": 1.44, "RPBE": 1.25}, "log10_of_the_hop's_rate_per_s": {"100 °C": {"r²SCAN": -6.8, "PBEsol": -8.1, "RPBE": -5.0, "spread": 3.1}, "400 °C": {"r²SCAN": 2.2, "PBEsol": 1.5, "RPBE": 3.2, "spread": 1.7}}, "in_r²SCAN": {"start's_distance_from_the_void_Å": 0.6, "at_the_start": {"neighbours": {"C": {"count": 3, "shortest_Å": 1.77, "mean_Å": 1.88}, "Mo": {"count": 7, "shortest_Å": 2.26, "mean_Å": 2.43}}, "charge_e": null, "moment_μB": 0.0, "atoms_near": "C -0.52 -0.11 1.69; C 0.41 -1.76 -0.65; C 1.07 1.02 -1.28; Mo -0.17 -0.49 -2.20; Mo 1.01 1.89 0.93; Mo -1.81 -1.54 0.17; Mo 2.30 -0.53 -0.51; Mo 1.13 -1.32 1.75; Mo -0.76 2.03 -1.29; Mo -1.84 1.36 1.28; C -0.94 3.15 0.69; Mo -3.38 0.49 -0.67"}, "host_atoms_displaced_over_1_Å_at_the_start": {}, "rise_in_the_cell's_pressure_on_insertion_GPa": 0.97, "estimated_change_at_a_relaxed_volume_eV": {"solution_energy": -0.01, "barrier": -0.07}, "at_the_top": {"neighbours": {"C": {"count": 2, "shortest_Å": 1.79, "mean_Å": 1.89}, "Mo": {"count": 6, "shortest_Å": 2.27, "mean_Å": 2.52}}, "charge_e": null, "moment_μB": 0.0}, "moving_most_across_the_top": "the guest", "at_the_end": {"neighbours": {"C": {"count": 3, "shortest_Å": 1.69, "mean_Å": 1.74}, "Mo": {"count": 5, "shortest_Å": 2.2, "mean_Å": 2.34}}, "charge_e": null, "moment_μB": 0.0}, "jump_Å": 3.23, "neighbours_left_behind": 7, "other_atoms_that_moved_over_1_Å": [], "band": [[0.0, 0.0], [0.1, 0.13], [0.1, 0.42], [0.6, 1.17], [1.4, 1.55], [2.0, 1.2], [2.4, 0.76], [2.5, 0.69], [2.7, 1.11], [3.0, 1.53], [3.2, 1.28]], "band's_warnings": ["neb_end_point"], "other_bands'_tops_eV": ["1.55", "1.57", "1.58", "1.79 (unfinished)", "1.79 (unfinished)"], "moved_with_spin": false, "rise_in_the_cell's_pressure_from_start_to_top_GPa": 1.4}}, {"cell": 3, "solution_energy_eV": {"r²SCAN": -0.49, "PBEsol": -0.75, "RPBE": -0.53}, "barrier_eV": {"r²SCAN": 1.35, "PBEsol": 1.52, "RPBE": 1.34}, "top_over_the_element_eV": {"r²SCAN": 0.86, "PBEsol": 0.77, "RPBE": 0.82}, "end_over_start_eV": {"r²SCAN": 0.22, "PBEsol": 0.43, "RPBE": 0.25}, "log10_of_the_hop's_rate_per_s": {"100 °C": {"r²SCAN": -5.4, "PBEsol": -7.6, "RPBE": -5.3, "spread": 2.3}, "400 °C": {"r²SCAN": 3.0, "PBEsol": 1.8, "RPBE": 3.1, "spread": 1.3}}, "in_r²SCAN": {"start's_distance_from_the_void_Å": 0.1, "at_the_start": {"neighbours": {"C": {"count": 4, "shortest_Å": 1.86, "mean_Å": 2.01}, "Mo": {"count": 7, "shortest_Å": 2.47, "mean_Å": 2.56}}, "charge_e": null, "moment_μB": 0.0, "atoms_near": "C -1.07 0.04 1.52; C -1.06 -1.47 -0.91; C 1.58 -0.33 -1.26; C 1.08 1.45 1.07; Mo -0.36 0.09 -2.44; Mo 1.42 1.85 -0.83; Mo -0.63 -1.95 1.41; Mo 2.22 -0.73 0.87; Mo -2.49 -0.30 -0.05; Mo -1.18 2.07 1.32; Mo 0.77 -2.38 -1.13; Mo 0.62 0.59 2.86; C -0.13 2.10 -2.25; Mo -2.17 2.08 -1.35"}, "host_atoms_displaced_over_1_Å_at_the_start": {}, "rise_in_the_cell's_pressure_on_insertion_GPa": 0.6, "estimated_change_at_a_relaxed_volume_eV": {"solution_energy": 0.0, "barrier": -0.02}, "at_the_top": {"neighbours": {"C": {"count": 2, "shortest_Å": 1.88, "mean_Å": 1.98}, "Mo": {"count": 6, "shortest_Å": 2.25, "mean_Å": 2.39}}, "charge_e": null, "moment_μB": 0.0, "atoms_near": "C 0.11 -0.67 -1.75; C 1.17 -1.16 1.27; Mo -1.07 -0.71 1.85; Mo 1.94 -0.99 -0.64; Mo 0.11 1.41 -1.80; Mo -2.03 -0.72 -1.01; Mo 1.45 0.79 1.84; C -0.60 1.74 1.88; Mo -2.06 1.65 0.29; Mo 2.39 1.87 -0.40; Mo 0.28 3.22 0.29; Mo -0.08 -2.68 -1.99; C -0.86 -2.72 1.91; C -1.43 3.02 -1.07"}, "moving_most_across_the_top": "the guest", "at_the_end": {"neighbours": {"C": {"count": 1, "shortest_Å": 1.82, "mean_Å": 1.82}, "Mo": {"count": 8, "shortest_Å": 2.24, "mean_Å": 2.43}}, "charge_e": null, "moment_μB": 0.0}, "jump_Å": 3.66, "neighbours_left_behind": 9, "other_atoms_that_moved_over_1_Å": [], "band": [[0.0, 0.0], [0.4, 0.31], [1.0, 1.01], [1.7, 1.31], [2.4, 1.42], [2.8, 1.44], [3.3, 0.82], [3.7, 0.28]], "other_bands'_tops_eV": ["1.44", "1.86 (unfinished)", "1.87 (unfinished)", "1.89 (unfinished)", "1.90 (unfinished)"], "moved_with_spin": false, "rise_in_the_cell's_pressure_from_start_to_top_GPa": 0.69}}, {"cell": 3, "solution_energy_eV": {"r²SCAN": 0.4, "PBEsol": 0.32, "RPBE": 0.41}, "barrier_eV": {"r²SCAN": 0.99, "PBEsol": 1.21, "RPBE": 0.98}, "top_over_the_element_eV": {"r²SCAN": 1.39, "PBEsol": 1.53, "RPBE": 1.4}, "end_over_start_eV": {"r²SCAN": 0.62, "PBEsol": 0.6, "RPBE": 0.56}, "log10_of_the_hop's_rate_per_s": {"100 °C": {"r²SCAN": -0.5, "PBEsol": -3.5, "RPBE": -0.4, "spread": 3.1}, "400 °C": {"r²SCAN": 5.7, "PBEsol": 4.1, "RPBE": 5.8, "spread": 1.7}}, "in_r²SCAN": {"start's_distance_from_the_void_Å": 0.5, "at_the_start": {"neighbours": {"C": {"count": 1, "shortest_Å": 1.81, "mean_Å": 1.81}, "Mo": {"count": 7, "shortest_Å": 2.26, "mean_Å": 2.44}}, "charge_e": null, "moment_μB": 0.0, "atoms_near": "C 1.64 0.55 0.54; Mo -1.74 1.40 -0.33; Mo 0.60 -0.70 2.06; Mo 1.03 1.32 -1.57; Mo 2.08 -1.08 -0.67; Mo -0.30 -0.72 -2.42; Mo -1.19 -2.24 0.34; C 0.99 -2.35 0.75; Mo 0.81 2.42 1.05; C -1.45 -1.47 2.43; Mo -1.58 0.65 2.86; Mo -2.81 -0.68 -1.70; C -1.49 -2.54 -1.78; C -1.23 3.21 0.75; C 1.42 -2.13 -2.43"}, "host_atoms_displaced_over_1_Å_at_the_start": {}, "rise_in_the_cell's_pressure_on_insertion_GPa": 1.12, "estimated_change_at_a_relaxed_volume_eV": {"solution_energy": -0.02, "barrier": -0.07}, "at_the_top": {"neighbours": {"C": {"count": 1, "shortest_Å": 1.72, "mean_Å": 1.72}, "Mo": {"count": 6, "shortest_Å": 2.17, "mean_Å": 2.45}}, "charge_e": null, "moment_μB": 0.0}, "moving_most_across_the_top": "the guest", "at_the_end": {"neighbours": {"C": {"count": 1, "shortest_Å": 1.84, "mean_Å": 1.84}, "Mo": {"count": 7, "shortest_Å": 2.15, "mean_Å": 2.39}}, "charge_e": null, "moment_μB": 0.0}, "jump_Å": 2.81, "neighbours_left_behind": 5, "other_atoms_that_moved_over_1_Å": [], "band": [[0.0, 0.0], [0.2, 0.19], [0.7, 0.63], [1.4, 1.0], [2.0, 0.87], [2.3, 0.67], [2.4, 0.84], [2.6, 0.64], [2.8, 0.54]], "other_bands'_tops_eV": ["1.00", "1.01", "1.81 (unfinished)", "1.81 (unfinished)", "1.96 (unfinished)"], "moved_with_spin": false, "rise_in_the_cell's_pressure_from_start_to_top_GPa": 1.36}}], "run_times": ["a search for paths on the learned potential PET-MAD-S 1.6 (109 atoms): 1,877 s on 16 vCPUs (Intel Xeon).", "r²SCAN relaxations and elastic bands in our DFT code, for a guest in a void, 12 runs (109 atoms): 46 to 119 s each on one H100.", "searches for saddles and their ends with a learned potential, and not DFT, 6 runs (109 atoms): 49 to 89 s each on one shared H100.", "searches for lower electronic states, and single points in r²SCAN, PBEsol and RPBE, in our DFT code, 8 runs (108 to 109 atoms): 29 to 111 s each on one H100.", "r²SCAN relaxation of an element's crystal in our DFT code (2 atoms): 7 s on 8 vCPUs (AMD EPYC).", "PBEsol relaxation of an element's crystal in our DFT code (2 atoms): 6 s on 8 vCPUs (AMD EPYC).", "RPBE relaxation of an element's crystal in our DFT code (2 atoms): 6 s on 8 vCPUs (AMD EPYC).", "searches for lower electronic states, and single points in r²SCAN, PBEsol and RPBE, in our DFT code (108 atoms): 27 s on one H200."]}